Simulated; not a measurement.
{"formula": "HgTiCl3", "space_group": "P-1", "property": "relaxed structure and formation energy", "method": {"name": "r²SCAN+U+rVV10 (U = 1.4 eV on Ti)", "program": "our DFT code", "known_error": "On oxides and halides with a U in our tests, it missed measured formation enthalpies by 0.03 eV per atom and volumes by 2% on average. Its competing phases and elements may have used any of our builds. Put on one zero, their energies agreed within 0.13 meV per atom in nine of ten, but about one magnetic run in fifty ended in another state."}, "notes": ["DFT took every step of the relaxation. No distortion of lower symmetry was looked for, except any that an order of spins or orbitals brings, so the crystal may be unstable against one.", "The values with spin–orbit coupling rest on a further run, with no atom moved and the spins started along c. All the others leave it out. In our tests on six compounds, our DFT code and VASP differed by 0.01 eV per atom on average in the coupling's effect on the formation energy.", "The hull is built from a list of measured and predicted phases of these elements, in the same method. Most of those were relaxed by a learned potential and then loosely by DFT, which in a few left the potential's cell as it was.", "The energies of the metals with a U, and of O₂, F₂ and Cl₂, each have a shift that is fitted to measured formation enthalpies.", "A label such as Cl1 counts that element's sites, in the structure's order.", "The formation energy is relative to solid Hg, Ti's fitted energy and Cl₂'s fitted energy.", "Our list of phases has no other structure of this formula, so none was compared.", "Its gap is called direct or indirect in the zone of the magnetic cell, which is twice as large as the crystal's primitive cell and folds its bands.", "In our tests on five chlorides and bromides, the gap in r²SCAN with a U was up to 1.5 eV too narrow.", "r²SCAN+U+rVV10 can choose the wrong magnetic order, or give one to a crystal that really has none.", "A U can give moments to a compound with one d electron that really has none, as it does the metal SrVO₃, and VO₂, whose ions really pair.", "With a U, an order of the d orbitals can distort a crystal far more than it really does."], "caution": "Some of these results are doubtful; see the notes after them.", "values": {"formation_energy_eV_per_atom": -1.434, "energy_above_hull_meV_per_atom": 85, "band_gap_eV": 0.19, "gap_is_direct": false, "least_direct_gap_eV": 0.29, "density_g_per_cm3": 4.09, "volume_Å3_per_atom": 28.84, "magnetic_order": "antiferromagnetic", "kind_of_order_is_decided_in_this_method": true, "net_moment_μB_per_formula_unit": 0.0, "formation_energy_with_spin_orbit_eV_per_atom": -1.416, "band_gap_with_spin_orbit_eV": 0.2, "dimensions_of_bonding": 2, "is_polar": false, "nearest_neighbours_Å": {"Ti–Cl": 2.38, "Hg–Hg": 3.53}, "neighbours": {"Hg": "3 Hg (1 at 3.53, 1 at 3.55 and 1 at 3.56 Å)", "Ti": "6 Cl (2 at 2.38, 2 at 2.42 and 2 at 2.50 Å) [TiCl₆ octahedron, angles 85 to 95°]", "Cl1": "2 Ti at 2.38 and 2.50 Å (95° apart)", "Cl2": "2 Ti at 2.42 Å (91° apart)", "Cl3": "2 Ti at 2.38 and 2.50 Å (95° apart)"}, "shortest_distances_of_other_pairs_Å": {"Ti–Ti": 3.45}, "lowest_mixture_of_other_formulas": [{"formula": "TiCl3", "space_group": "P-1", "share_of_atoms": 0.8, "formation_energy_eV_per_atom": -1.898, "structure_is_from": "the Materials Project"}, {"formula": "Hg", "share_of_atoms": 0.2}], "energy_above_that_mixture_meV_per_atom": 85}, "structure": {"cell": {"a": 6.058, "b": 6.167, "c": 9.422, "alpha": 71.97, "beta": 73.83, "gamma": 60.7}, "sites": [["Hg", "2i", 0.164, 0.1674, 0.009], ["Ti", "2i", 0.3395, 0.3208, 0.5005], ["Cl", "2i", 0.047, 0.4053, 0.3441], ["Cl", "2i", 0.3069, 0.9426, 0.6616], ["Cl", "2i", 0.3993, 0.7015, 0.3428]], "relaxed_in": "r²SCAN+U+rVV10 (U = 1.4 eV on Ti)", "before_relaxation": {"source": "a calculated one from the Alexandria database", "space_group": "R-3", "cell": {"a": 6.041, "c": 29.988}, "sites": [["Hg", "6c", 0, 0, 0.1654], ["Ti", "6c", 0, 0, 0.3333], ["Cl", "18f", 0.0001, 0.3472, 0.0471]]}}, "notes_on_the_results": {"notes": ["The crystal's relaxation began in space group R-3 with 10 atoms in the primitive cell, and didn't keep that symmetry.", "Through its 6 Cl, Ti shares edges with 3 Ti. That count leaves out Hg.", "The strongest bonds, judged by their lengths, form layers and separate Hg₂ groups, and the shortest contact between those is Hg–Hg at 3.55 Å. That joins two of one kind of part, and not parts of different kinds.", "Occupations of the d shells' natural orbitals, out of 1 for each spin, with U = 1.4 eV on Ti: Ti, majority 0.98, 0.29, 0.21, 0.12, 0.11 and minority 0.25, 0.21, 0.10, 0.09, 0.06.", "The electrons with a U may settle in several states, and this is the lowest that a search found in this cell. The orbitals with a U have less symmetry than the starting structure, and the atoms were free to follow.", "Spin–orbit coupling changes the gap by at most a third, and on average narrows the direct gaps by under a third of the least one, so the bands are taken not to be inverted by it."]}, "run_times": {"relaxation_and_ground_state": ["The learned potential PET-MAD, first guess at the structure, which DFT may not use (10 atoms): 13 s on 4 vCPUs (AMD EPYC).", "Our DFT code, r²SCAN+U+rVV10 single point, 12 runs (10 atoms): from 15 s (48 k-points, light settings) to 1.9 min (64 k-points, spin-polarised, light settings) on 4 vCPUs (Intel Xeon), summing to 12 min.", "Our DFT code, r²SCAN+U+rVV10 single point, 50 runs (spin-polarised): from 9 s (10 atoms, 48 k-points, light settings) to 87 s (10 atoms, 144 k-points) on 16 vCPUs, summing to 22 min.", "Our DFT code, r²SCAN+U+rVV10 search for the lowest filling of the orbitals, 4 runs (10 atoms, spin-polarised, light settings): from 2.8 min (12 k-points) to 7.5 min (16 k-points) on 4 vCPUs (Intel Xeon), summing to 19 min.", "Our DFT code, r²SCAN+U+rVV10 search for the lowest filling of the orbitals, 2 runs (20 atoms, 8 k-points, spin-polarised, light settings): 2.9 to 4.2 min each on 16 vCPUs (Intel Xeon).", "Our DFT code, r²SCAN+U+rVV10 relaxation, 15 runs (spin-polarised): from 15 s (10 atoms, 75 k-points, 2 steps) to 4.9 min (10 atoms, 196 k-points, 15 steps) on 16 vCPUs (Intel Xeon), summing to 22 min.", "Our DFT code, r²SCAN+U+rVV10 single point with band energies, 4 runs (20 atoms, spin-polarised): from 37 s (72 k-points, bands at 52 k-points) to 87 s (72 k-points, bands at 147 k-points) on 16 vCPUs (Intel Xeon), summing to 3.5 min.", "Our DFT code, r²SCAN+U+rVV10+SOC single point with band energies, 2 runs (20 atoms, 24 k-points): 73 s (bands at 15 k-points) and 1.8 min (with a search for the band edges over many further k-points) on 16 vCPUs (Intel Xeon).", "Together these used 18 vCPU-hours."]}}